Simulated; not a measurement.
{"material": "Pd(001) on NaCl(110) (rock salt structure)", "family": "metal films on oxides and halides", "design": {"metal": "Pd(001)", "substrate": "NaCl(110)"}, "interface": "Pd(001) on NaCl(110) (rock salt structure)", "metal_structure": "fcc", "model": "A clean film on a clean face, at 0 K. It is strained to a common cell with at least six of its atoms to a layer, and never to a smaller one or a multiple of that, even where the two lattices match, so it usually meets the face at many different sites. The work of adhesion is the work to part them, or twice the metal's surface energy if that is less. The contact angle follows from it by the Young–Dupré equation.", "method": "r²SCAN+rVV10 with PAW at 450 eV, in the DFT code. The learned potential PET-MAD searched for the face's reconstruction and the film's placing, and DFT relaxed the lowest that it found, with the ceramic's lower half held and the film's outer layers rigid. There is no dipole correction. Each material's crystal and surface energy, and an insulator's band edges, were calculated once beforehand, and aren't among this design's timed runs.", "check_against_measurements": {"summary": "The work of adhesion was compared with published wetting, mostly read at second hand (Harding 1970, Ogino 1973, Li 1992, Gladkikh 2015, and others). Nearly all is of liquid drops, whose works were divided by 0.78, the median ratio of the liquids' measured tensions to the calculated surface energies. On 46 pairs, changes were 0.73 J/m² off, against 0.84 for predicting none, but changes of substrate alone were no better than predicting none, and Fe, Co and Ni on silica came out about 1 J/m² too low. So the least change is supported only for a change of metal. A single contact angle, fitted to all pairs, does better, at 0.60. Pairs that reacted in the laboratory were left out, though some are allowed here, such as Ti on MgO. The angle was not scored, and the height and the barrier are unchecked. Three pairs that were found later, on Y₂O₃ and BaTiO₃, were missed by 0.4 to 0.6 J/m², and leave those figures nearly as they are. Only 16 of the listed crystals were compared, so the rest are unchecked, as are films of Sb, Bi and compounds.", "properties": {"work of adhesion": {"bar": "missed, with an error in a change of 0.73 J/m² where at most 0.45 was allowed, and 73% of signs right where 80% were needed", "least_change_taken_as_resolved": "0.8 J/m²"}}, "failed": {"a work of adhesion's change between two substrates": "an error in a change of 0.68 J/m², against a bar of 0.45 and 0.60 for predicting no change"}}, "work_of_adhesion_J_per_m2": 0.74, "work_to_part_J_per_m2": 0.74, "work_to_part_before_sides_relax_J_per_m2": 0.75, "work_to_part_by_PET_MAD_J_per_m2": 0.45, "given_back_as_sides_relax_J_per_m2": {"film": 0.0, "ceramic": 0.01}, "contact_angle_degrees": 130, "metal_surface_energy_J_per_m2": 2.1, "ceramic_surface_energy_mean_of_both_faces_J_per_m2": 0.47, "first_layer_above_highest_ceramic_atom_angstrom": 2.31, "first_layer_to_nearest_ceramic_atom": {"Pd–Na": {"least_angstrom": 2.89, "mean_angstrom": 3.05, "film_atoms": 14, "film_atoms_near_the_least": 12, "near_means_within_angstrom": 0.35}, "Pd–Cl": {"least_angstrom": 2.69, "mean_angstrom": 2.94, "film_atoms": 14, "film_atoms_near_the_least": 10, "near_means_within_angstrom": 0.35}}, "in_the_top_angstrom_of_a_cell_of_the_bare_face": "1 Cl and 1 Na", "area_angstrom2": 109.6, "film_principal_strains": [0.0218, 0.0116], "angle_as_laid_between_film_shortest_in_plane_bond_and_face_shortest_repeat_degrees": 0.0, "k_mesh": [5, 2, 1], "electron_barrier_with_HSE06_edges_eV": 2.86, "ceramic_HSE06_gap_on_its_mesh_eV": 6.65, "barrier_range_over_the_middle_atoms_eV": 0.21, "barrier_definition": "The bulk's HSE06 conduction edge, lined up on the electrostatic potential at the slab's middle atoms, less the slab's r²SCAN+rVV10 Fermi level. The range is the span of those atoms' line-ups. That span is between single sites of a thin, relaxed slab, and isn't the mean's error. In 173 test designs the innermost atoms alone moved the mean by at most about 0.25 eV.", "bulk_HSE06_and_r2SCAN_edges_seconds_on_16_CPUs": 3, "structure_relaxed_by_PET_MAD": {"cell_angstrom": [[0.0, 5.567, 0.0], [-19.683, 0.0, 0.0], [0.0, 0.0, 27.073]], "elements": ["Na", "Na", "Na", "Na", "Na", "Cl", "Cl", "Cl", "Cl", "Cl", "Na", "Na", "Na", "Na", "Na", "Cl", "Cl", "Cl", "Cl", "Cl", "Na", "Na", "Na", "Na", "Na", "Cl", "Cl", "Cl", "Cl", "Cl", "Na", "Na", "Na", "Na", "Na", "Cl", "Cl", "Cl", "Cl", "Cl", "Na", "Na", "Na", "Na", "Na", "Cl", "Cl", "Cl", "Cl", "Cl", "Pd", "Pd", "Pd", "Pd", "Pd", "Pd", "Pd", "Pd", "Pd", "Pd", "Pd", "Pd", "Pd", "Pd", "Pd", "Pd", "Pd", "Pd", "Pd", "Pd", "Pd", "Pd", "Pd", "Pd", "Pd", "Pd", "Pd", "Pd", "Pd", "Pd", "Pd", "Pd", "Pd", "Pd", "Pd", "Pd", "Pd", "Pd", "Pd", "Pd", "Pd", "Pd", "Pd", "Pd", "Pd", "Pd", "Pd", "Pd", "Pd", "Pd", "Pd", "Pd", "Pd", "Pd", "Pd", "Pd"], "positions_angstrom": [[-13.784, 2.788, 5.679], [-9.847, 2.788, 5.679], [-5.91, 2.788, 5.679], [-1.974, 2.788, 5.679], [-17.72, 2.788, 5.679], [-13.771, 5.567, 5.5], [-9.835, 5.567, 5.5], [-5.898, 5.567, 5.5], [-1.961, 5.567, 5.5], [-17.708, 5.567, 5.5], [-15.737, 0.002, 7.423], [-11.8, 0.002, 7.423], [-7.864, 0.002, 7.423], [-3.927, 0.002, 7.423], [-19.673, 0.002, 7.423], [-15.747, 2.784, 7.505], [-11.81, 2.784, 7.505], [-7.873, 2.784, 7.505], [-3.937, 2.784, 7.505], [-0.0, 2.784, 7.505], [-13.778, 2.784, 9.481], [-9.842, 2.784, 9.481], [-5.905, 2.784, 9.481], [-1.968, 2.784, 9.481], [-17.715, 2.784, 9.481], [-13.778, 0.0, 9.481], [-9.842, 0.0, 9.481], [-5.905, 0.0, 9.481], [-1.968, 0.0, 9.481], [-17.715, 0.0, 9.481], [-15.737, 0.003, 11.472], [-11.826, 0.003, 11.487], [-7.875, 0.0, 11.471], [-3.928, 0.002, 11.498], [0.005, -0.0, 11.467], [-15.731, 2.786, 11.459], [-11.831, 2.786, 11.467], [-7.867, 2.783, 11.459], [-3.93, 2.785, 11.475], [-0.016, 2.783, 11.455], [-13.78, 2.795, 13.382], [-9.869, 2.777, 13.281], [-5.874, 2.788, 13.328], [-1.994, 2.783, 13.355], [-17.711, 2.779, 13.259], [-13.816, 5.584, 13.517], [-9.818, 5.562, 13.54], [-5.965, 5.575, 13.54], [-1.879, 5.57, 13.538], [-17.719, 5.564, 13.537], [-34.768, 6.956, 15.824], [-31.932, 6.962, 15.839], [-29.123, 6.95, 15.8], [-26.331, 6.951, 15.802], [-23.514, 6.967, 15.85], [-20.69, 6.952, 15.802], [-37.576, 6.949, 15.798], [-34.767, 9.721, 15.833], [-31.932, 9.717, 15.844], [-29.121, 9.729, 15.803], [-26.328, 9.728, 15.809], [-23.514, 9.714, 15.852], [-20.688, 9.726, 15.808], [-37.572, 9.727, 15.802], [-36.169, 8.335, 17.711], [-33.355, 8.336, 17.735], [-30.535, 8.336, 17.722], [-27.729, 8.335, 17.692], [-24.924, 8.337, 17.732], [-22.101, 8.337, 17.732], [-19.297, 8.335, 17.694], [-36.17, 5.553, 17.745], [-33.354, 5.554, 17.737], [-30.535, 5.553, 17.743], [-27.729, 5.553, 17.748], [-24.922, 5.554, 17.741], [-22.101, 5.554, 17.737], [-19.295, 5.553, 17.745], [-34.76, 6.945, 19.627], [-31.948, 6.945, 19.627], [-29.137, 6.945, 19.627], [-26.325, 6.945, 19.627], [-23.513, 6.945, 19.627], [-20.701, 6.945, 19.627], [-37.572, 6.945, 19.627], [-34.76, 9.728, 19.627], [-31.948, 9.728, 19.627], [-29.137, 9.728, 19.627], [-26.325, 9.728, 19.627], [-23.513, 9.728, 19.627], [-20.701, 9.728, 19.627], [-37.572, 9.728, 19.627], [-36.166, 8.336, 21.573], [-33.354, 8.336, 21.573], [-30.542, 8.336, 21.573], [-27.731, 8.336, 21.573], [-24.919, 8.336, 21.573], [-22.107, 8.336, 21.573], [-19.295, 8.336, 21.573], [-36.166, 5.553, 21.573], [-33.354, 5.553, 21.573], [-30.542, 5.553, 21.573], [-27.731, 5.553, 21.573], [-24.919, 5.553, 21.573], [-22.107, 5.553, 21.573], [-19.295, 5.553, 21.573]]}, "structure_relaxed_by_DFT": {"cell_angstrom": [[0.0, 5.567, 0.0], [-19.683, 0.0, 0.0], [0.0, 0.0, 27.073]], "elements": ["Na", "Na", "Na", "Na", "Na", "Cl", "Cl", "Cl", "Cl", "Cl", "Na", "Na", "Na", "Na", "Na", "Cl", "Cl", "Cl", "Cl", "Cl", "Na", "Na", "Na", "Na", "Na", "Cl", "Cl", "Cl", "Cl", "Cl", "Na", "Na", "Na", "Na", "Na", "Cl", "Cl", "Cl", "Cl", "Cl", "Na", "Na", "Na", "Na", "Na", "Cl", "Cl", "Cl", "Cl", "Cl", "Pd", "Pd", "Pd", "Pd", "Pd", "Pd", "Pd", "Pd", "Pd", "Pd", "Pd", "Pd", "Pd", "Pd", "Pd", "Pd", "Pd", "Pd", "Pd", "Pd", "Pd", "Pd", "Pd", "Pd", "Pd", "Pd", "Pd", "Pd", "Pd", "Pd", "Pd", "Pd", "Pd", "Pd", "Pd", "Pd", "Pd", "Pd", "Pd", "Pd", "Pd", "Pd", "Pd", "Pd", "Pd", "Pd", "Pd", "Pd", "Pd", "Pd", "Pd", "Pd", "Pd", "Pd", "Pd", "Pd"], "positions_angstrom": [[-13.784, 2.788, 5.679], [-9.847, 2.788, 5.679], [-5.91, 2.788, 5.679], [-1.974, 2.788, 5.679], [-17.72, 2.788, 5.679], [-13.771, 5.567, 5.5], [-9.835, 5.567, 5.5], [-5.898, 5.567, 5.5], [-1.961, 5.567, 5.5], [-17.708, 5.567, 5.5], [-15.737, 0.002, 7.423], [-11.8, 0.002, 7.423], [-7.864, 0.002, 7.423], [-3.927, 0.002, 7.423], [-19.673, 0.002, 7.423], [-15.747, 2.784, 7.505], [-11.81, 2.784, 7.505], [-7.873, 2.784, 7.505], [-3.937, 2.784, 7.505], [-0.0, 2.784, 7.505], [-13.778, 2.784, 9.481], [-9.842, 2.784, 9.481], [-5.905, 2.784, 9.481], [-1.968, 2.784, 9.481], [-17.715, 2.784, 9.481], [-13.778, 0.0, 9.481], [-9.842, 0.0, 9.481], [-5.905, 0.0, 9.481], [-1.968, 0.0, 9.481], [-17.715, 0.0, 9.481], [-15.734, -0.0, 11.501], [-11.822, -0.0, 11.504], [-7.87, 0.002, 11.491], [-3.931, 0.004, 11.512], [-0.005, 0.002, 11.494], [-15.727, 2.783, 11.448], [-11.823, 2.783, 11.442], [-7.864, 2.785, 11.454], [-3.932, 2.787, 11.44], [-0.014, 2.785, 11.452], [-13.756, 2.779, 13.395], [-9.88, 2.783, 13.286], [-5.842, 2.788, 13.336], [-2.024, 2.789, 13.365], [-17.696, 2.783, 13.271], [-13.783, 5.564, 13.466], [-9.805, 5.566, 13.494], [-5.953, 5.573, 13.486], [-1.928, 5.574, 13.474], [-17.732, 5.567, 13.499], [-34.764, 6.955, 15.813], [-31.946, 6.957, 15.818], [-29.14, 6.952, 15.802], [-26.328, 6.95, 15.8], [-23.516, 6.96, 15.825], [-20.699, 6.951, 15.804], [-37.57, 6.953, 15.803], [-34.766, 9.714, 15.817], [-31.948, 9.711, 15.82], [-29.141, 9.719, 15.808], [-26.33, 9.718, 15.809], [-23.517, 9.708, 15.826], [-20.7, 9.717, 15.812], [-37.574, 9.72, 15.809], [-36.174, 8.334, 17.697], [-33.358, 8.334, 17.709], [-30.535, 8.334, 17.7], [-27.733, 8.333, 17.687], [-24.93, 8.334, 17.706], [-22.1, 8.334, 17.708], [-19.292, 8.333, 17.69], [-36.166, 5.552, 17.709], [-33.355, 5.551, 17.701], [-30.545, 5.552, 17.708], [-27.732, 5.552, 17.71], [-24.92, 5.551, 17.705], [-22.108, 5.552, 17.703], [-19.296, 5.552, 17.71], [-34.76, 6.943, 19.576], [-31.948, 6.943, 19.576], [-29.137, 6.943, 19.576], [-26.325, 6.943, 19.576], [-23.513, 6.943, 19.576], [-20.701, 6.943, 19.576], [-37.572, 6.943, 19.576], [-34.76, 9.727, 19.576], [-31.948, 9.727, 19.576], [-29.137, 9.727, 19.576], [-26.325, 9.727, 19.576], [-23.513, 9.727, 19.576], [-20.701, 9.727, 19.576], [-37.572, 9.727, 19.576], [-36.166, 8.335, 21.522], [-33.354, 8.335, 21.522], [-30.543, 8.335, 21.522], [-27.731, 8.335, 21.522], [-24.919, 8.335, 21.522], [-22.107, 8.335, 21.522], [-19.295, 8.335, 21.522], [-36.166, 5.552, 21.522], [-33.354, 5.552, 21.522], [-30.543, 5.552, 21.522], [-27.731, 5.552, 21.522], [-24.919, 5.552, 21.522], [-22.107, 5.552, 21.522], [-19.295, 5.552, 21.522]]}, "run_times": ["search of a film's placings with PET-MAD (106 atoms): 34 s on 16 vCPUs (AMD EPYC).", "r²SCAN+rVV10 relaxation of a slab, 5 runs (50 to 106 atoms): 30 to 333 s each on 16 vCPUs (AMD EPYC, Intel Xeon).", "r²SCAN+rVV10 levels of a slab (106 atoms): 119 s on 16 vCPUs (AMD EPYC)."]}